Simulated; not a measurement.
{"formula": "Sn2SeS", "space_group": "Pmn2_1", "property": "piezoelectric response", "method": {"name": "r²SCAN+rVV10, from the Berry phases and stresses of strained cells, the Born charges and the vibrations at Γ, at 0 K, with the response to a field in r²SCAN", "program": "dft", "known_error": "In our tests of r²SCAN on three crystals like wurtzite, d₃₃ was 2 to 20% from the measured one, and a soft crystal's coefficients, or those whose electrons' and atoms' parts largely cancel, can be much further off."}, "notes": ["The coefficients are the independent ones of one domain, in Voigt's notation, with x along a and y in the plane of a and b. e is for a held strain, and d for a free crystal. Both change sign in the inverted crystal.", "The values leave out spin–orbit coupling."], "caution": "Some of these results are doubtful; see the notes after them.", "values": {"largest_longitudinal_e_C_per_m2": 0.35, "largest_longitudinal_d_pC_per_N": 14.4, "largest_shear_d_pC_per_N": 17.0, "size_of_hydrostatic_d_pC_per_N": 3.5, "largest_longitudinal_g_mV_m_per_N": 63.3, "largest_thickness_coupling_k2_percent": 1.0, "largest_shear_thickness_coupling_k2_percent": 1.4, "largest_clamped_film_e31f_C_per_m2": 0.36, "largest_harvesting_figure_GPa": 0.57, "e_C_per_m2": {"e15": -0.3, "e24": -0.02, "e31": -0.12, "e32": 0.22, "e33": -0.28}, "d_pC_per_N": {"d15": -8.2, "d24": -1.0, "d31": 2.9, "d32": 8.0, "d33": -14.4}, "elastic_constants_GPa": {"C11": 80.6, "C12": 14.4, "C13": 32.7, "C22": 54.6, "C23": 17.9, "C33": 35.9, "C44": 23.1, "C55": 36.3, "C66": 22.8}}, "structure": {"cell": {"a": 4.038, "b": 11.342, "c": 4.524}, "sites": [["Sn", "2a", 0, 0.1278, 0], ["Sn", "2a", 0, 0.6364, 0.2549], ["Se", "2a", 0, 0.3952, 0.349], ["S", "2a", 0, 0.9019, 0.8756]], "relaxed_in": "r²SCAN+rVV10", "starting_structure": "a calculated one from the Open Quantum Materials Database"}, "ground_state": {"method": "r²SCAN+rVV10", "program": "dft", "energy_above_hull_meV_per_atom": 5, "magnetic_order": "none"}, "notes_on_the_results": {"notes": ["The longitudinal e is largest in size along (x, y, z) = (0.68, 0.00, 0.74), at −0.35 C/m². Of that, −0.06 comes from the electrons with the atoms held, and −0.29 from the atoms' shifts, to which the vibration at 125 cm⁻¹ (60% Se and 39% Sn, by kinetic energy) gives −0.69.", "A plate's most nearly longitudinal thickness vibration has a coupling k² of up to 1.0%, with the plate's normal along c. Along it, the static permittivity with the cell held is 25.0, and the stiffness against stretching is 36 GPa. A shear thickness vibration's k² is up to 1.4%, with the normal along (x, y, z) = (0.00, 0.54, 0.84). Its motion is along (x, y, z) = (0.00, 0.71, −0.71), with an e of 0.21 C/m² in size and a stiffness at zero field of 13.6 GPa. The static permittivity along that normal is 25.8.", "In a film that its substrate holds in the plane, the transverse coefficient e₃₁,f, which is the charge on its faces for a stretch in the plane, is up to 0.36 C/m² in size, with the film's normal along c. With that normal, e₃₁,f is +0.36 C/m² for a stretch along (x, y, z) = (0.00, 1.00, 0.00), against +0.13 for one across that. Of the +0.36, +0.05 comes from the electrons with the atoms held, and +0.31 from the atoms' shifts, to which the vibration at 150 cm⁻¹ (58% Se and 42% Sn, by kinetic energy) gives +0.49. The harvesting figure e₃₁,f²/ε is up to 0.57 GPa, with the normal along c, where the film's relative permittivity is 25.2.", "In size, the largest longitudinal d is 14.4 pC/N, along c. The largest voltage coefficient g of a plate with electrodes on its faces, which is d over the free crystal's permittivity, both along its normal, is 63.3 mV m/N, along c. The largest shear coefficient of any cut is 17.0 pC/N in size, with the field along (x, y, z) = (0.00, 0.58, 0.81), and the shear in a plane that contains the field. The hydrostatic coefficient, which is the polarisation that an equal pressure on all sides gives, is 3.5 pC/N in size. For a field along the polar axis, in whichever sense gives the larger result, the least of the three principal strain coefficients is −8.0 pC/N.", "A run warned that its k-mesh is coarse for the Berry phase, since the states at two neighbouring points overlap by only 0.75. So e and the figures that follow from it may be off, by an amount that we haven't tested.", "The remaining notes are on the crystal's structure and ground state.", "At its size, the gap in r²SCAN+rVV10 is typically 20 to 40% too narrow, by our tests, and can be under half the real one."]}, "run_times": {"this_property": ["r²SCAN+rVV10 finite-difference Γ-point phonons with their ground state (8 atoms, 100 k-points): 75 s on 16 vCPUs (Intel Xeon).", "r²SCAN DFPT permittivity and Born charges with their ground state (8 atoms, 100 k-points, 440-point k-mesh for the density and further k-points of its own for the field's response): 2.0 min on 16 vCPUs (Intel Xeon).", "r²SCAN+rVV10 single point with Berry-phase polarisation, 7 runs (8 atoms, 192 k-points): 29 to 41 s each on 4 vCPUs (Intel Xeon), summing to 4.2 min.", "Together these used 69 vCPU-minutes."]}}